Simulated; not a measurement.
{"title": "Hydrogen abstraction by a radical, on α-cristobalite SiO₂(101) with 4.9 single silanols per nm²: first Sn(NMe₂)₄ binds at O–H and loses NMe₂ as HNMe₂; and in this step the radical O takes a hydrogen from the grafted group's NMe₂", "sort": "hydrogen abstraction by a radical", "process": "Steps of this sort occur in a plasma's half-cycle of atomic layer deposition. These molecules and this surface are one of many combinations that were calculated for comparison, and need not be a working process.", "equation": "O–Sn(NMe₂)₃* + O → O–Sn(NMe₂)₂(NMeCH₂)* + OH", "notation": "A star marks what is bound to the surface. The atoms before a grafted atom count the surface's hydrogens that its ligands have taken, and it may be bonded to more. NMe₂ is dimethylamido.", "surface": "α-cristobalite SiO₂(101) with 4.9 single silanols per nm², carrying the product of O–H* + Sn(NMe₂)₄ → O–Sn(NMe₂)₃* + HNMe₂. Its Sn atom is bonded to one O of the face's own", "molecules": ["Sn(NMe₂)₄, tetrakis(dimethylamido)tin (TDMASn)", "O, oxygen atom"], "series": [{"series": "on several surfaces: first Sn(NMe₂)₄ binds at X–H and loses NMe₂ as HNMe₂; and in this step the radical O takes a hydrogen from the grafted group's NMe₂", "what_changes": "the surface", "here": "α-cristobalite SiO₂(101) with 4.9 single silanols per nm²"}, {"series": "on α-cristobalite SiO₂(101) with 4.9 single silanols per nm²: first M(NMe₂)₄ binds at O–H and loses NMe₂ as HNMe₂; and in this step the radical O takes a hydrogen from the grafted group's NMe₂", "what_changes": "the central atom M", "here": "Sn"}, {"series": "on α-cristobalite SiO₂(101) with 4.9 single silanols per nm²: first SnL₄ binds at O–H and loses L as HL; and in this step the radical O takes a hydrogen from the grafted group's L", "what_changes": "the ligand L", "here": "NMe₂"}, {"series": "on α-cristobalite SiO₂(101) with 4.9 single silanols per nm²: first a precursor of Sn binds at O–H and loses NMe₂ as HNMe₂; and in this step the radical O takes a hydrogen from the grafted group's NMe₂", "what_changes": "the rest of the precursor", "here": "Sn(NMe₂)₄"}, {"series": "on α-cristobalite SiO₂(101) with 4.9 single silanols per nm²: first Sn(NMe₂)₄ binds at O–H and loses NMe₂ as HNMe₂; and in this step the radical R takes a hydrogen from the grafted group's NMe₂", "what_changes": "the radical R", "here": "O"}], "method": {"slab": "The slab was cut from the bulk crystal, with two sheets of tetrahedra. Its lowest layers are held at the bulk's places, and their cut bonds are capped with H. Its top was annealed with the learned potential PET-MAD-S 1.6, and r²SCAN+rVV10 then chose among several forms. The cell has r²SCAN+rVV10's own lattice constants. For this record DFT relaxed all but the 40 held atoms of the slab's 139 (SnSi₃₂C₆H₃₃N₃O₆₄), in a periodic cell of 12.86 by 12.86 Å at 99° (1.63 nm²) that is 27.5 Å high.", "dft": "Plane-wave PAW DFT in our DFT code, with a cutoff of 540 eV (around which the plane waves fade out), the Γ point alone, Gaussian smearing of 0.01 eV and a dipole correction. Each gas is one molecule in a box, at the same cutoff. Structures were converged on r²SCAN+rVV10's own forces, to 0.03 eV/Å unless a doubt says otherwise, by our optimiser, in which a learned potential only chooses the next point. Each energy is then a single point with a search for lower electronic states, magnetic ones included. The values in HSE06-D3(BJ), rev-vdW-DF2, RPBE and ωB97M-V are such single points on r²SCAN+rVV10's structures, and not those methods' own minima or saddles. RPBE has no dispersion term, so can put a state that dispersion binds, as it does a large adsorbed molecule, far too high.", "search": "The radical was set down by rule at the 2 most open sites, and the path was sought in DFT from there. A wider search, with a learned potential, gave no path that DFT followed without other bonds changing. Another path, or another reaction altogether, may exist.", "zero_point_terms": "They are harmonic, from the vibrations of 9 atoms at and around the reacting bonds, with all the others held. Each is for r²SCAN+rVV10's own states, and needn't suit a method whose value is between others.", "warnings": "The optimiser's points go through the program's interface for dynamics, which can warn of a trajectory's energy whenever the search jumps to an unrelated structure. A real change of electronic state at a given structure shows against its single point, and is then listed as a doubt."}, "known_errors": ["This sort of step hasn't been checked against measurements. Where 17 of our saddles' energies from the gas were set against experiments, mostly for small molecules on silicon and metals, r²SCAN+rVV10 was off by 0.38 eV on average (70% of their mean size), and too low in 16. On the same structures the error was 0.30 eV (55%) in rev-vdW-DF2, 0.28 eV (51%) in RPBE.", "On our structures, mostly of non-metals, VASP's single points repeated 133 of r²SCAN+rVV10's barriers to 0.008 eV on average (1% of their mean size), and 159 reaction energies to 0.012 eV (1%). A finer k-mesh moved such values by under 0.01 eV on average (under 1%), and by 0.17 eV at most.", "Energies are electronic ones, extrapolated to no smearing, with no zero-point, thermal or entropy terms and no spin–orbit coupling. They hold for this slab and coverage, and the slab's size wasn't varied for this case."], "doubts": ["Some of these results are doubtful; see the notes after them."], "reacting_bonds": {"where_the_product's_search_began": "from a CH₃ bonded to one N", "bonds_to_form": ["O140–H138"], "bonds_to_break": ["C133–H138"]}, "outcome": "No path for this step was found, so the barrier is unknown. One search ended thus: “It reacted in another way first.” The surface after the step is the product that the potential put first, relaxed by DFT. The lowest product found is another.", "values": [{"quantity": "barrier", "definition": "No path was found.", "eV": null}, {"quantity": "reaction energy, with further reactions", "definition": "The energy of the products apart less that of the reactants apart. It's negative where the step releases energy. It isn't that of the equation as written, since other bonds have changed too (in the surface after the step, H109–N114 formed).", "eV": {"r²SCAN+rVV10": -1.12, "HSE06-D3(BJ)": -0.76, "rev-vdW-DF2": -1.43, "RPBE": -1.2, "ωB97M-V": -0.77}, "agreement": "The slab's 4 methods with dispersion agree on the sign, and span 0.67 eV, or 60% of r²SCAN+rVV10's value. RPBE, without dispersion, has the same sign as r²SCAN+rVV10.", "zero_point_term_to_add_eV": {"r²SCAN+rVV10": -0.04}}, {"quantity": "reaction energy to the lowest product found", "definition": "The same equation's energy, to the lowest product of a separate search over sites and conformers, which was built by rule and relaxed by DFT. No path to that product was calculated. This case's series take this value. Its route or site, before it relaxed: from a CH₃ bonded to one N. In it C133 is bonded to H139, H137 and N132.", "eV": {"r²SCAN+rVV10": -0.71, "HSE06-D3(BJ)": -0.55, "rev-vdW-DF2": -0.76, "RPBE": -0.75, "ωB97M-V": -0.48}, "agreement": "The slab's 4 methods with dispersion agree on the sign, and span 0.28 eV, or 39% of r²SCAN+rVV10's value. RPBE, without dispersion, has the same sign as r²SCAN+rVV10."}], "states": {"about": "All of these are r²SCAN+rVV10's, unless a key names another method. An atom's number is its place in the cell, and a bonded neighbour is any atom within about 1.3 times the sum of the covalent radii, which at a saddle can be a mere contact. Stiff vibrations are the harmonic ones above 1300 cm⁻¹, of the atoms around the reacting bonds alone. Atoms' moments are Hirshfeld's. A slab's gap and edges are those of the whole thin slab at its k-points, surface states and underside included, so they aren't the material's own. Where a molecule has no bound empty level, its LUMO is a state of its box. The dipole is the whole cell's, and is positive where its positive end is on top.", "in_order": [{"state": "the surface before the step", "is": "a minimum", "lengths_Å": {"C133–H138": 1.1}, "stiff_vibrations_per_cm": [1449, 1468, 1509, 2812, 2921, 2992, 3056], "bonded_neighbours_Å": {"C133": "H137 1.09, H138 1.10, H139 1.10, N132 1.45", "H138": "C133 1.10"}, "bader_charges_e": {"C133": 0.41, "H138": 0.0}, "gap_eV": {"r²SCAN+rVV10": 3.51, "HSE06-D3(BJ)": 4.59}, "band_edges_from_the_vacuum_eV": {"r²SCAN+rVV10": {"highest_filled": -5.1, "lowest_empty": -1.59}, "HSE06-D3(BJ)": {"highest_filled": -5.77, "lowest_empty": -1.18}}, "dipole_e_Å": 0.83}, {"state": "the arriving gas", "is": "an atom of O", "bonded_neighbours_Å": {"O140": "none"}, "bader_charges_e": {"O140": 0.0}, "moments_muB": {"molecule": 2.0, "O140": 2.0}}, {"state": "the surface after the step", "is": "a minimum", "stiff_vibrations_per_cm": [1468, 1556, 1701, 2349, 3046, 3175], "bonded_neighbours_Å": {"C133": "H137 1.09, H139 1.09, N132 1.27"}, "bader_charges_e": {"C133": 0.76}, "moments_muB": {"cell": 1.0, "N123": 0.4, "Sn112": 0.24, "N114": 0.14}, "gap_eV": {"r²SCAN+rVV10": 1.33, "HSE06-D3(BJ)": 2.0}, "band_edges_from_the_vacuum_eV": {"r²SCAN+rVV10": {"highest_filled": -4.47, "lowest_empty": -3.14}, "HSE06-D3(BJ)": {"highest_filled": -4.92, "lowest_empty": -2.92}}, "dipole_e_Å": 1.18, "other_bonds_since_the_reactants": "H109–N114 formed, and O105–H109 parted"}, {"state": "the leaving gas", "is": "a molecule of HO", "lengths_Å": {"O140–H138": 0.97}, "stiff_vibrations_per_cm": [3717], "bonded_neighbours_Å": {"H138": "O140 0.97", "O140": "H138 0.97"}, "bader_charges_e": {"H138": 0.56, "O140": -0.56}, "moments_muB": {"molecule": 1.0, "O140": 0.96}, "homo_lumo_gap_eV": {"r²SCAN+rVV10": 2.34, "HSE06-D3(BJ)": 4.1}}]}, "structures": {"about": "Positions in Å of the reacting groups and the atoms that hold them, with the vacuum along +z. The slab is periodic in its plane, so two bonded atoms may be printed a cell apart. The minima and saddles are r²SCAN+rVV10's.", "the surface before the step": "N132 -0.09 10.71 16.40; C133 -0.17 10.32 17.80; H137 0.78 9.92 18.14; H138 -0.93 9.54 17.92; H139 -0.45 11.15 18.47", "the surface after the step": "N132 -0.03 11.45 16.37; C133 -0.53 10.63 17.19; H137 0.12 9.92 17.68; H139 -1.61 10.60 17.37"}, "notes_on_the_results": {"doubts": ["By the surface after the step, H109–N114 formed, and O105–H109 parted too. The equation doesn't show that, and the energies include it."]}, "run_times": ["search for the lowest product with the learned potential PET-MAD and D3(BJ), 2 runs (140 to 149 atoms): 523 to 1,039 s each on 16 vCPUs (AMD EPYC).", "first guesses at the step's saddles with the learned potential PET-MAD and D3(BJ) (149 atoms): 558 s on 16 vCPUs (AMD EPYC).", "relaxations with a learned potential, and not DFT (139 atoms): 41 s on one shared H100.", "checks of the proposed structures with the learned potential PET-MAD and D3(BJ) (149 atoms): 77 s on 8 vCPUs (Intel Xeon).", "r²SCAN+rVV10 relaxation in our DFT code, with the learned potential PET-MAD choosing the steps, 15 runs (112 to 139 atoms): 32 to 1,415 s each on 16 vCPUs (AMD EPYC, AMD EPYC 9755, Intel Xeon, Intel Xeon Platinum 8259CL).", "r²SCAN+rVV10 single point in our DFT code, with a search for lower electronic states, 15 runs (112 to 139 atoms): 43 to 281 s each on 16 vCPUs (AMD EPYC, Intel Xeon).", "r²SCAN+rVV10 relaxation of a molecule in our DFT code, with the learned potential PET-MAD choosing the steps (37 atoms): 37 s on 16 vCPUs (AMD EPYC).", "r²SCAN+rVV10 single point of a molecule in our DFT code, with a search for lower electronic states (37 atoms): 30 s on 16 vCPUs (AMD EPYC).", "r²SCAN+rVV10 relaxation of a molecule in our DFT code, with the learned potential PET-MAD choosing the steps, 2 runs (1 to 2 atoms): 26 to 69 s each on 8 vCPUs (AMD EPYC, Intel Xeon).", "r²SCAN+rVV10 single point of a molecule in our DFT code, with a search for lower electronic states, 2 runs (1 to 2 atoms): 25 to 33 s each on 8 vCPUs (AMD EPYC, Intel Xeon).", "r²SCAN+rVV10 search for saddles and their ends in our DFT code, with the learned potential PET-MAD choosing the steps (140 atoms): 20,657 s on 16 vCPUs (Intel Xeon).", "rev-vdW-DF2 single point in our DFT code, with a search for lower electronic states, 6 runs (138 to 139 atoms): 67 to 99 s each on 16 vCPUs (AMD EPYC, Intel Xeon).", "RPBE single point in our DFT code, with a search for lower electronic states, 6 runs (138 to 139 atoms): 34 to 144 s each on 16 vCPUs (AMD EPYC, Intel Xeon).", "HSE06-D3(BJ) single point in our DFT code, with a search for lower electronic states, 3 runs (138 to 139 atoms): 224 to 288 s each on 16 vCPUs (AMD EPYC, Intel Xeon 6975P-C).", "ωB97M-V single point in our DFT code, with a search for lower electronic states, 3 runs (138 to 139 atoms): 700 to 1,067 s each on 16 vCPUs (AMD EPYC, Intel Xeon).", "rev-vdW-DF2 single point of a molecule in our DFT code, with a search for lower electronic states, 2 runs (1 to 2 atoms): 21 to 22 s each on 8 vCPUs (AMD EPYC, Intel Xeon).", "RPBE single point of a molecule in our DFT code, with a search for lower electronic states, 2 runs (1 to 2 atoms): 10 to 13 s each on 8 vCPUs (AMD EPYC, Intel Xeon).", "HSE06-D3(BJ) single point of a molecule in our DFT code, with a search for lower electronic states, 2 runs (1 to 2 atoms): 10 to 15 s each on 8 vCPUs (AMD EPYC, Intel Xeon).", "ωB97M-V single point of a molecule in our DFT code, with a search for lower electronic states, 2 runs (1 to 2 atoms): 20 to 56 s each on 8 vCPUs (AMD EPYC, Intel Xeon).", "r²SCAN+rVV10 force constants by finite differences in our DFT code, 4 runs (138 to 139 atoms): 514 to 1,123 s each on 16 vCPUs (Intel Xeon).", "r²SCAN+rVV10 force constants by finite differences in our DFT code, 2 runs (1 to 2 atoms): 32 to 101 s each on 8 vCPUs (AMD EPYC, Intel Xeon).", "search for the step's paths with the learned potential PET-MAD and D3(BJ) (140 atoms): 6,260 s on 16 vCPUs (AMD EPYC).", "HSE06-D3(BJ) single point in our DFT code, with a search for lower electronic states, 2 runs (138 atoms): 16 to 20 s each on one H100.", "ωB97M-V single point in our DFT code, with a search for lower electronic states, 2 runs (138 atoms): 40 to 41 s each on one H100.", "HSE06-D3(BJ) single point in our DFT code, with a search for lower electronic states (139 atoms): 21 s on one H200.", "ωB97M-V single point in our DFT code, with a search for lower electronic states (139 atoms): 33 s on one H200."]}